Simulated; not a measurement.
{"formula": "CaY4Bi5", "space_group": "Immm", "property": "plasma frequency and Fermi velocity", "method": {"name": "r²SCAN+rVV10", "program": "The DFT code and BoltzTraP2 26.3.1", "known_error": "In our tests on 28 metals, its plasma frequencies missed the measured ones by 13% in the median and were mostly too high, most of all in the magnets Fe and FeSn, at 1.7 and 2.6 times the measured."}, "notes": ["BoltzTraP2 interpolated the bands from 312 irreducible k-points. The sums over the Fermi surface are at 300 K, without spin–orbit coupling. The plasma frequency is Drude's, unscreened. All electrons are taken to have one mean free path λ, which isn't calculated. Correlations that make electrons heavier are left out."], "values": {"plasma_frequency_eV": 2.59, "rms_fermi_velocity_1e5_m_per_s": 5.78, "resistivity_times_mean_free_path_1e-16_ohm_m2": 44.6, "lowest_plasma_frequency_eV": 2.09, "highest_plasma_frequency_eV": 2.84, "resistivity_times_mean_free_path_along_best_axis_1e-16_ohm_m2": 38.1, "resistivity_times_mean_free_path_along_worst_axis_1e-16_ohm_m2": 65.8}, "structure": {"cell": {"a": 4.466, "b": 6.312, "c": 22.418}, "sites": [["Ca", "2a", 0, 0, 0], ["Y", "4i", 0, 0, 0.2004], ["Y", "4i", 0, 0, 0.4014], ["Bi", "2d", 0.5, 0, 0.5], ["Bi", "4j", 0.5, 0, 0.1033], ["Bi", "4j", 0.5, 0, 0.3005]], "relaxed_in": "r²SCAN+rVV10", "starting_structure": "a calculated one from the Alexandria database"}, "ground_state": {"method": "r²SCAN+rVV10", "program": "dft", "energy_above_hull_meV_per_atom": 25, "magnetic_order": "none"}, "notes_on_the_results": {"notes": ["The plasma frequency is 2.84 eV along a, 2.77 along b and 2.09 along c, with a root mean square of 2.59. On their own k-mesh, these sums have 0.24 states per eV and atom at the Fermi level.", "The resistivity times λ is 38.1 × 10⁻¹⁶ Ω m² along a, 38.7 along b and 65.8 along c, with a harmonic mean of 44.6."]}, "run_times": {"this_property": ["r²SCAN+rVV10 single point with band energies, 5 runs (10 atoms, 200 k-points): from 11 s (bands at 59 k-points) to 20 s (bands at 320 k-points) on 16 vCPUs (AMD EPYC), summing to 87 s.", "BoltzTraP2, band interpolation and Boltzmann transport, 3 runs (10 atoms, 6 bands): from 3 s (59 irreducible k-points) to 5 s (312 irreducible k-points) on 4 vCPUs (AMD EPYC), summing to 11 s.", "Together these used 24 vCPU-minutes."]}}